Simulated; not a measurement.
{"formula": "Sr2La4Mg2RuO12", "space_group": "P4/nmm", "property": "Mössbauer parameters", "of": {"nucleus": "99Ru"}, "method": {"name": "r²SCAN", "program": "dft", "known_error": "In our tests its isomer shifts missed 11 measured ones by 0.06 mm/s on average, of a range of 1.9."}, "notes": ["The parameters are for atoms at rest. Velocities are for the γ ray of 89.4 keV.", "The hyperfine field rests on the calculated magnetic order, leaves out its orbital and dipolar parts, which can be as large, and isn't given as a value. In our tests on two oxides, with parallel spins, it was 0.9 and 2.9 times the measured one.", "The isomer shift is against Ru metal, from the density at the nucleus by a straight line that is fitted to the measured shifts of 11 sites. Four of those are complex ions, which we calculated in salts of our own choice. We haven't compared this nucleus's calculated couplings with measured ones.", "The remaining notes are on the crystal's structure and ground state.", "Without a U, r²SCAN can turn an insulating oxide or halide with moments into a metal.", "r²SCAN can give a metal moments that are too large, or that the real one lacks, and can choose the wrong order."], "caution": "Some of these results are doubtful; see the notes after them.", "values": {"sites": {"Ru": {"isomer_shift_mm_per_s": -0.28, "quadrupole_coupling_mm_per_s": null, "contact_hyperfine_field_T": null}}}, "structure": {"origin_choice": 2, "cell": {"a": 3.886, "c": 37.801}, "sites": [["Sr", "2c", 0.25, 0.25, 0.0348], ["Sr", "2c", 0.25, 0.25, 0.1321], ["La", "2c", 0.25, 0.25, 0.3715], ["La", "2c", 0.25, 0.25, 0.4625], ["La", "2c", 0.25, 0.25, 0.7035], ["La", "2c", 0.25, 0.25, 0.7948], ["Mg", "2c", 0.25, 0.25, 0.2505], ["Mg", "2c", 0.25, 0.25, 0.583], ["Ru", "2c", 0.25, 0.25, 0.916], ["O", "2c", 0.25, 0.25, 0.194], ["O", "2c", 0.25, 0.25, 0.3099], ["O", "2c", 0.25, 0.25, 0.5242], ["O", "2c", 0.25, 0.25, 0.6419], ["O", "2c", 0.25, 0.25, 0.861], ["O", "2c", 0.25, 0.25, 0.9703], ["O", "4f", 0.75, 0.25, 0.0835], ["O", "4f", 0.75, 0.25, 0.2509], ["O", "4f", 0.75, 0.25, 0.417]], "relaxed_in": "r²SCAN", "starting_structure": "a calculated one from the Materials Project"}, "ground_state": {"method": "r²SCAN", "program": "dft", "energy_above_hull_meV_per_atom": 42, "magnetic_order": "ferromagnetic", "kind_of_order_is_decided_in_this_method": false}, "notes_on_the_results": {"notes": ["At Ru the quadrupole coupling comes out as 0.20 mm/s in size. That isn't given as a value, since a coarser mesh of k-points changes it by 0.15 mm/s.", "At Ru the calculation gives a contact hyperfine field of −35.2 T, counted as positive along the crystal's net spin moment.", "The remaining notes are on the crystal's structure and ground state.", "The crystal's relaxation began in space group C2/m with 42 atoms in the primitive cell, and ended within 0.03 Å of the higher symmetry of space group P4/nmm.", "The magnetic order is undecided, since the lowest states are too close to rank with confidence.", "The ground state leaves out spin–orbit coupling, which is strong on Ru, and can change or remove the moments, and with them the order and any gap."]}, "run_times": {"this_property": ["r²SCAN single point with electric field gradients, 2 runs (42 atoms, spin-polarised): 69 s (128 k-points) and 7.0 min (196 k-points) on 16 vCPUs."]}}